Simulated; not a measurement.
{"material": "amorphous B₇₂N₁₆C₁₂ at 2.865 g/cm³", "family": "covalent amorphous films", "design": {"base": "B", "second": "C", "second_percent": 12, "third": "N", "third_percent": 16, "fourth": null, "fourth_percent": 0, "packing": 99}, "nominal_atomic_percent": {"B": 72.0, "C": 12.0, "N": 16.0}, "method": "One cell of this glass, which learned potentials quenched from the melt and DFT then relaxed. One cell's values scatter about the glass's. Springs hindered gas molecules from forming while it was hot, and where there is Si they also hinder any O from bonding to C or H. The density is an input. So fast a quench leaves far more dangling bonds than a real film has, and the composition may really crystallise or unmix. VASP then calculated the cells in r²SCAN+rVV10 at one k-point, without spin. A cell counts as relaxed if no force is over 0.15 eV/Å. A learned potential proposes how the ions follow a strain or a field, and directions in which it slides are pinned. That can leave one cell's modulus a fifth too high. The moduli are Voigt's averages, an upper bound. Neighbours are counted within 0.4 Å of the sum of their covalent radii but not across four-membered rings, and their means are over the atoms other than hydrogen. The mean bond length averages each kind of bond's median, and leaves out bonds to hydrogen. The formation energy is from the elements' crystals and molecules, whose runs had their own cutoff and k-meshes, with no correction. The electrons' responses are plain r²SCAN's. The spectrum is of independent electrons on a finer mesh, with the empty bands raised by HSE06's shift. The index is at 633 nm, from ε∞ in a finite field, with that spectrum's dispersion. A defect's absorption can pull a cell's index below √ε∞.", "check_against_measurements": {"summary": "Against measurements on deposited films, at their measured densities, this method's mean error, and its root-mean-square error in a change, were: Young's modulus 15% high and 31% (9 cases, and 4 with no value); index 31% high and 76% (10 cases, and 7 with no value); dielectric constant κ 4% low and 23% (13 cases, and 1 with no value). Over amorphous materials of all sorts, they were 1% high and 2% for 50 bond lengths, and 1% high and 13% for 53 coordination numbers. The index did no better than predicting no change. No formation energy or thermal conductivity was compared.", "properties": {"Young's modulus": {"bar": "missed, with an error in a change of 31%, against a bar of 22% and 143% for predicting no change", "least_change_taken_as_resolved": "37%"}, "dielectric constant κ": {"bar": "missed, with an error in a change of 23%, against a bar of 15% and 40% for predicting no change", "least_change_taken_as_resolved": "27%"}, "mean bond length": {"bar": "missed, with an error in a change of 2.7% among films, against a bar of 2% and 22% for predicting no change", "least_change_taken_as_resolved": "4%"}, "mean coordination number": {"bar": "missed, with an error in a change of 13% (15% among films), against a bar of 10% and 69% for predicting no change", "least_change_taken_as_resolved": "17%"}}, "failed": {"refractive index": "an error in a change of 76%, against a bar of 3.5% and 18% for predicting no change"}}, "atoms_in_the_cell": {"B": 72, "C": 12, "N": 16}, "density_g_per_cm3": 2.865, "youngs_modulus_gpa": 456.609, "mean_coordination": 4.98, "mean_bond_length_angstrom": 1.679, "formation_energy_ev_per_atom": -0.022, "pressure_gpa": 12.252, "bulk_modulus_gpa": 281.312, "shear_modulus_gpa": 185.692, "hse06_gap_between_levels_at_gamma_ev": 0.543, "failures": ["It gave no response to a field. Its ε∞ was very uneven or far too large, as a level in the gap can make it, and is left out."], "structure_from_the_learned_potential": {"cubic_cell_side_angstrom": 8.727, "positions_angstrom": {"B": [[4.346, 3.37, 1.984], [7.504, 2.299, 0.818], [4.908, 4.735, 3.004], [8.628, 2.836, 5.684], [7.527, 7.785, 7.48], [6.38, 1.018, 1.398], [0.433, 0.908, 8.336], [0.268, 0.751, 2.716], [7.947, 3.291, 4.14], [3.275, 2.844, 7.866], [7.443, 1.538, 6.416], [5.312, 0.177, 0.374], [2.464, 2.576, 4.996], [4.34, 4.791, 4.802], [3.395, 6.788, 2.349], [7.042, 4.003, 1.047], [6.385, 2.515, 3.724], [6.063, 3.657, 2.431], [6.272, 3.978, 6.88], [3.023, 4.5, 3.014], [8.691, 3.612, 1.577], [5.407, 6.545, 6.583], [7.829, 3.387, 6.953], [7.677, 1.366, 3.872], [4.392, 7.857, 4.348], [6.668, 1.314, 8.355], [0.366, 1.631, 1.179], [7.36, 0.156, 2.55], [1.247, 7.478, 4.537], [3.589, 3.699, 5.955], [2.682, 4.448, 7.381], [5.406, 2.061, 2.367], [8.281, 5.284, 1.01], [6.085, 0.926, 3.383], [5.509, 6.601, 1.118], [1.451, 3.057, 0.878], [3.494, 0.422, 1.962], [1.805, 3.432, 3.601], [2.64, 0.423, 3.654], [0.703, 5.528, 3.064], [3.702, 1.867, 2.737], [2.655, 4.313, 4.722], [1.923, 0.138, 7.819], [6.7, 5.643, 0.076], [0.039, 7.158, 0.925], [6.779, 3.028, 8.227], [2.196, 5.832, 0.873], [1.2, 7.88, 6.457], [7.447, 4.418, 5.484], [1.719, 5.565, 5.36], [5.131, 8.523, 7.344], [6.703, 8.263, 5.207], [5.627, 6.449, 3.914], [3.986, 3.747, 0.39], [1.038, 2.542, 2.416], [3.69, 0.632, 0.198], [3.596, 7.31, 5.826], [5.802, 2.114, 6.852], [4.939, 5.391, 8.724], [0.875, 8.664, 0.979], [8.029, 6.049, 5.227], [7.482, 7.227, 2.909], [3.869, 6.68, 8.529], [6.536, 8.035, 1.255], [1.694, 1.794, 7.292], [0.64, 0.485, 5.298], [0.651, 6.008, 7.519], [0.709, 3.766, 7.095], [2.655, 3.062, 2.119], [5.246, 3.419, 5.619], [6.124, 4.028, 4.252], [4.359, 0.851, 5.201]], "C": [[4.955, 6.206, 2.512], [4.705, 6.312, 5.138], [1.191, 0.084, 3.803], [3.328, 5.127, 8.644], [0.295, 3.856, 3.144], [1.248, 1.978, 5.794], [1.704, 3.167, 8.109], [2.455, 8.498, 0.814], [4.535, 1.081, 6.688], [3.331, 1.3, 7.557], [5.862, 5.333, 7.482], [7.322, 7.193, 0.219]], "N": [[7.782, 0.633, 5.194], [6.311, 7.803, 6.592], [3.557, 8.086, 3.076], [5.476, 0.147, 4.48], [7.047, 6.95, 4.323], [8.403, 6.29, 2.221], [2.964, 7.167, 0.886], [8.598, 6.929, 6.734], [2.258, 5.667, 2.454], [7.84, 0.619, 7.66], [1.416, 5.053, 6.731], [0.605, 6.087, 4.457], [4.139, 7.333, 7.23], [3.4, 1.567, 4.286], [0.784, 5.953, 0.24], [2.208, 7.023, 5.582]]}}, "structure_relaxed_by_dft": {"cubic_cell_side_angstrom": 8.727, "positions_angstrom": {"B": [[4.366, 3.445, 1.994], [7.508, 2.375, 0.807], [4.979, 4.819, 2.944], [8.641, 2.72, 5.615], [7.512, 7.765, 7.499], [6.435, 1.091, 1.38], [0.468, 1.026, 8.267], [0.331, 0.783, 2.767], [7.953, 3.324, 4.132], [2.901, 2.672, 8.047], [7.398, 1.518, 6.421], [5.261, 0.245, 0.448], [2.5, 2.58, 4.958], [4.285, 4.87, 4.658], [3.461, 6.9, 2.311], [7.091, 4.071, 1.045], [6.317, 2.542, 3.77], [6.08, 3.705, 2.391], [6.211, 3.956, 6.839], [3.109, 4.592, 3.083], [0.002, 3.624, 1.566], [5.393, 6.565, 6.542], [7.764, 3.323, 6.806], [7.697, 1.433, 3.915], [4.357, 7.896, 4.359], [6.725, 1.348, 8.408], [0.37, 1.675, 1.172], [7.363, 0.205, 2.578], [1.244, 7.369, 4.593], [3.647, 3.733, 5.906], [2.885, 4.478, 7.279], [5.44, 2.076, 2.357], [8.303, 5.359, 1.036], [6.115, 0.944, 3.449], [5.558, 6.582, 0.987], [1.497, 3.132, 0.894], [4.117, 0.562, 1.932], [1.814, 3.485, 3.574], [2.648, 0.364, 3.715], [0.741, 5.541, 3.097], [3.798, 1.956, 2.746], [2.639, 4.306, 4.723], [1.795, 8.648, 7.833], [6.668, 5.574, 0.04], [0.044, 7.204, 0.926], [6.785, 3.043, 8.177], [2.226, 5.873, 0.878], [1.144, 7.763, 6.475], [7.327, 4.444, 5.475], [1.676, 5.436, 5.424], [5.119, 8.538, 7.38], [6.691, 8.295, 5.248], [5.678, 6.568, 3.871], [3.525, 3.679, 0.535], [1.073, 2.483, 2.487], [3.558, 0.662, 0.296], [3.569, 7.318, 5.834], [5.779, 2.129, 6.833], [4.958, 5.426, 8.647], [0.873, 8.707, 0.954], [7.982, 6.042, 5.302], [7.606, 7.294, 3.01], [3.886, 6.705, 8.529], [6.539, 8.105, 1.21], [1.786, 1.536, 7.172], [0.64, 0.399, 5.309], [0.642, 5.92, 7.543], [0.654, 3.571, 7.088], [2.711, 3.103, 2.126], [5.262, 3.393, 5.477], [6.137, 4.1, 4.19], [4.293, 0.799, 5.226]], "C": [[5.04, 6.325, 2.444], [4.696, 6.38, 5.057], [1.215, 8.712, 3.86], [3.341, 5.114, 8.61], [0.308, 3.872, 3.123], [1.295, 1.948, 5.749], [1.26, 2.659, 8.175], [2.365, 8.458, 0.623], [4.525, 1.11, 6.717], [3.329, 1.268, 7.591], [5.867, 5.337, 7.404], [7.291, 7.145, 0.262]], "N": [[7.797, 0.641, 5.213], [6.296, 7.827, 6.628], [3.622, 8.219, 3.011], [5.471, 0.174, 4.533], [7.078, 7.005, 4.36], [8.446, 6.342, 2.262], [2.989, 7.201, 0.872], [8.546, 6.825, 6.741], [2.308, 5.748, 2.484], [7.858, 0.629, 7.66], [1.394, 4.859, 6.847], [0.563, 6.006, 4.523], [4.125, 7.351, 7.226], [3.379, 1.559, 4.222], [0.794, 5.985, 0.262], [2.198, 6.9, 5.64]]}}, "run_times": ["melt and quenches on learned NEPs in LAMMPS, and an anneal on PET-MAD-S 1.6, 6 runs (100 atoms): 4,735 to 6,529 s each on 4 vCPUs (AMD EPYC).", "r²SCAN+rVV10 relaxation in VASP, 6 runs (100 atoms): 410 to 788 s each on 16 vCPUs (AMD EPYC, Intel Xeon).", "r²SCAN response to a field in VASP, 3 runs (100 atoms): 502 to 884 s each on 16 vCPUs (AMD EPYC, Intel Xeon).", "r²SCAN+rVV10 force constants in VASP, 3 runs (100 atoms): 378 to 460 s each on 16 vCPUs (AMD EPYC, Intel Xeon).", "r²SCAN+rVV10 elastic constants in VASP, 6 runs (100 atoms): 455 to 1,222 s each on 16 vCPUs (AMD EPYC, Intel Xeon).", "HSE06 levels in VASP, 4 runs (100 atoms): 39 to 64 s each on 16 vCPUs (AMD EPYC, Intel Xeon).", "r²SCAN optical spectrum in VASP, 4 runs (100 atoms): 203 to 248 s each on 16 vCPUs (AMD EPYC, Intel Xeon).", "r²SCAN response to a field in VASP, with no result: 2,645 s on 16 vCPUs (AMD EPYC)."]}